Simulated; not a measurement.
{"material": "amorphous SiO₂/largely crystalline HfO₂ with an oxide layer of 75% Hg and 25% Ta", "family": "dipole layers between amorphous silica and largely crystalline hafnia", "design": {"dopant": "Hg", "codopant": "Ta", "share": 25}, "added_cations_1e14_per_cm2": {"Hg": 5.44, "Ta": 1.81}, "method": "Learned potentials made this structure. NEP89 quenched the two films, and PET-MAD relaxed them, and then, with every mass set to 25 u, melted the middle of the stack at 5000 K, held it at 3200 K for 4.5 ps, cooled it to 1400 K in 9 ps and then to 100 K, and relaxed it. r²SCAN at 500 eV (PAW, Γ point, dipole correction) then relaxed it for up to 12 steps, towards 0.12 eV/Å. Atoms tagged 0 stayed where the potentials put them, and those tagged 2 moved as one body. The undoped stacks' and crystalline oxides' values were calculated beforehand in the DFT code, with the same PAW files. A threshold shift is the vacuum step of a blank, which is the same stack with a layer of HfO₂, less this stack's.", "check_against_measurements": "This method missed its check: for six elements, differences between mean shifts were 0.32 V off, where 0.25 was allowed and predicting no change gives 0.44. That supports a large change's direction, and not its size. The other quantities are unchecked. No measured shift was compared for Hg.", "limits": "There is no silicon channel, gate metal or fixed charge, and the layer was put at the interface by hand. The potentials have no explicit long-range electrostatics. PET-MAD's energies favour large dipoles more than r²SCAN's do, so it probably exaggerates differences between layers. The slab's free faces can set its gap. The melt's height is fixed by an assumed volume for each oxide, which the added thickness mostly repeats.", "note": "This is one small glass. Its step scatters from glass to glass by 0.6 to 1.2 V, depending on the layer, so only the mean of many is a prediction. A state's shares are as the DFT code divides it among the atoms, and another division would give other shares.", "zero_of_the_shifts": "The blank only adds HfO₂ to HfO₂, which should shift nothing, yet its vacuum step lies 0.26 ± 0.05 V from that of the stack with no layer, for an unknown cause. So the zero of these shifts is unsure by about that much, and those from the blank were mostly more negative than the measured ones.", "r2SCAN": {"vacuum_step_hafnia_less_silica_eV": -0.015, "slab_gap_eV": 1.036, "highest_filled_state_shares": {"O": 0.66, "Si": 0.01, "Hf": 0.01, "Hg": 0.31, "Ta": 0.0}, "lowest_empty_state_shares": {"O": 0.47, "Si": 0.03, "Hf": 0.01, "Hg": 0.5, "Ta": 0.0}, "threshold_shift_V": -1.593, "largest_force_left_eV_per_angstrom": 0.114, "dopants": {"Hg": {"effective_coordination_number": 2.26, "oxygen_bond_angstrom": 2.161, "share_of_its_oxygens_on_Si": 0.62, "share_of_its_oxygens_on_Hf": 0.31}, "Ta": {"effective_coordination_number": 5.31, "oxygen_bond_angstrom": 1.965, "share_of_its_oxygens_on_Si": 0.3, "share_of_its_oxygens_on_Hf": 0.6}}, "Si_O_Si_bridges": 41, "oxygens_on_one_Si": 14, "O_O_bonds": 1}, "structure_from_the_learned_potentials": {"cell_angstrom": [10.5, 10.5, 29.0], "elements": "O O O Si O Si O Si O O O Si Si O Si O Si O O Si O O O Si Si O O O Si Si O Si O Si O Si O Si O Si O O Si O Si O O O O Si O O O O O O O O O O Si O Si O Si O O O O O Si O Hf Hf O Hf O O O O O O Hf O Hf Hf O Hf O Hf O O O O O Hf Hf Hf O O Hf O Hf O O O O Hf Hf O O O Hf O O O Hf O O Hf O O O Hf O O O O O O Hf O Hf O O O Hf O O Hf O O Hf O Hg O O Hg Ta O Hg Hg Ta O O Hg O O O O Hg O O", "tags": "1110100110100011111010010000001110010101011001001011010100111100100011102221121221221211112211121112121211212121221211222122212121112122121212211111111111111111111", "positions_angstrom": [[2.281, 5.617, 9.671], [2.033, 3.339, 13.481], [4.386, 0.466, 9.727], [3.048, 6.274, 8.4], [6.103, 3.648, 11.287], [3.704, 4.766, 5.935], [3.866, 1.414, 7.446], [2.879, 0.752, 10.284], [5.897, 5.803, 18.94], [5.513, 8.206, 5.32], [8.106, 4.93, 12.445], [8.765, 9.824, 6.253], [5.03, 0.634, 8.262], [2.208, 0.648, 5.496], [0.029, 7.898, 15.131], [5.534, 9.104, 12.282], [5.642, 7.135, 8.997], [7.704, 10.157, 11.308], [8.697, 1.461, 9.683], [8.962, 6.721, 6.444], [3.08, 8.664, 13.924], [8.94, 5.704, 7.724], [10.147, 10.12, 5.409], [2.421, 5.438, 16.779], [7.987, 1.631, 8.24], [7.657, 6.452, 5.474], [0.04, 3.918, 8.881], [5.44, 9.821, 7.371], [5.764, 9.775, 5.764], [8.961, 4.293, 8.52], [0.365, 7.007, 13.821], [6.852, 8.786, 11.397], [1.621, 1.148, 9.301], [3.611, 1.467, 5.845], [2.461, 5.691, 5.332], [7.285, 6.234, 12.976], [8.666, 0.412, 7.443], [0.916, 4.735, 10.018], [1.766, 6.825, 7.579], [1.016, 10.121, 9.103], [6.324, 6.992, 7.518], [8.146, 4.282, 9.908], [5.179, 4.963, 11.35], [6.371, 1.542, 8.312], [6.106, 6.777, 5.912], [10.128, 0.617, 11.943], [8.414, 3.063, 7.59], [5.112, 5.533, 5.509], [2.265, 9.662, 10.294], [1.471, 6.856, 5.97], [6.403, 8.248, 9.894], [10.177, 9.499, 9.707], [4.819, 0.511, 5.169], [2.815, 6.356, 15.548], [8.879, 8.308, 6.849], [1.251, 8.418, 16.13], [3.632, 4.993, 7.556], [3.628, 3.132, 5.523], [5.375, 5.8, 9.933], [1.386, 3.525, 10.955], [8.722, 0.946, 11.222], [7.547, 6.375, 14.557], [1.202, 9.896, 5.915], [1.726, 8.403, 5.435], [7.717, 3.761, 11.391], [1.096, 9.805, 7.519], [4.09, 7.516, 8.599], [7.354, 10.024, 5.436], [10.469, 5.737, 10.88], [3.724, 4.366, 11.678], [2.586, 3.222, 11.98], [10.402, 6.494, 5.702], [4.035, 9.36, 23.397], [9.292, 9.355, 23.41], [5.182, 0.607, 23.831], [5.635, 7.728, 18.198], [1.636, 4.168, 20.157], [0.256, 2.355, 22.013], [6.699, 9.521, 18.209], [5.508, 5.859, 22.012], [5.178, 4.11, 23.827], [4.031, 7.552, 19.502], [4.031, 5.857, 23.397], [8.038, 2.355, 21.826], [2.903, 9.258, 19.698], [1.373, 0.607, 22.295], [3.651, 4.932, 17.693], [0.258, 7.797, 18.136], [9.28, 2.181, 18.149], [7.881, 5.942, 19.516], [0.259, 9.357, 22.014], [8.033, 5.859, 21.826], [3.655, 9.857, 14.58], [9.051, 4.925, 18.07], [6.765, 0.568, 20.174], [1.368, 7.606, 22.291], [5.416, 3.928, 18.3], [5.298, 0.595, 18.532], [6.874, 7.745, 20.182], [2.742, 0.612, 23.77], [0.216, 0.639, 18.642], [10.435, 7.602, 23.825], [3.304, 8.34, 15.947], [5.178, 7.608, 23.828], [9.215, 4.199, 15.624], [9.316, 0.525, 20.068], [7.996, 0.608, 23.788], [2.922, 5.731, 19.715], [4.032, 2.357, 23.399], [6.592, 2.195, 18.232], [2.781, 5.854, 21.808], [4.028, 0.508, 20.0], [1.369, 4.105, 22.292], [2.787, 9.368, 21.81], [4.112, 2.226, 18.058], [5.513, 9.36, 22.018], [7.984, 2.165, 19.697], [7.175, 4.012, 20.09], [2.738, 4.108, 23.766], [9.29, 2.353, 23.409], [0.253, 5.854, 22.009], [9.354, 7.522, 19.569], [7.993, 7.608, 23.783], [6.623, 4.108, 22.309], [10.435, 4.104, 23.827], [9.701, 9.191, 14.656], [2.785, 2.355, 21.809], [4.064, 9.512, 17.774], [2.739, 7.609, 23.76], [9.796, 7.008, 16.344], [8.182, 9.293, 19.664], [1.542, 0.692, 20.192], [9.287, 5.853, 23.408], [6.561, 4.577, 16.657], [7.992, 4.106, 23.782], [8.042, 9.365, 21.827], [2.777, 2.443, 19.635], [10.439, 0.604, 23.83], [1.698, 6.308, 17.999], [6.627, 0.608, 22.312], [5.042, 7.513, 16.363], [5.512, 2.357, 22.019], [6.622, 7.608, 22.309], [4.165, 4.02, 19.98], [10.292, 7.64, 10.419], [3.046, 1.676, 11.588], [1.278, 2.326, 18.181], [10.324, 1.122, 13.894], [10.303, 3.289, 16.886], [8.191, 2.327, 11.963], [3.535, 8.528, 11.752], [1.166, 5.178, 13.738], [8.044, 5.617, 16.314], [9.442, 9.555, 17.931], [5.703, 5.95, 12.546], [6.051, 9.888, 14.457], [7.711, 7.582, 12.116], [1.411, 9.458, 18.377], [7.547, 6.993, 17.609], [10.469, 1.78, 15.816], [8.087, 9.75, 16.058], [1.349, 4.312, 16.372], [1.584, 7.585, 20.17]]}, "structure_after_r2SCAN": {"cell_angstrom": [10.5, 10.5, 29.0], "elements": "O O O Si O Si O Si O O O Si Si O Si O Si O O Si O O O Si Si O O O Si Si O Si O Si O Si O Si O Si O O Si O Si O O O O Si O O O O O O O O O O Si O Si O Si O O O O O Si O Hf Hf O Hf O O O O O O Hf O Hf Hf O Hf O Hf O O O O O Hf Hf Hf O O Hf O Hf O O O O Hf Hf O O O Hf O O O Hf O O Hf O O O Hf O O O O O O Hf O Hf O O O Hf O O Hf O O Hf O Hg O O Hg Ta O Hg Hg Ta O O Hg O O O O Hg O O", "tags": "1110100110100011111010010000001110010101011001001011010100111100100011102221121221221211112211121112121211212121221211222122212121112122121212211111111111111111111", "positions_angstrom": [[2.277, 5.629, 9.671], [1.98, 3.382, 13.45], [4.385, 0.472, 9.722], [3.048, 6.274, 8.4], [6.083, 3.646, 11.238], [3.704, 4.766, 5.935], [3.866, 1.414, 7.446], [2.874, 0.731, 10.285], [5.556, 5.75, 18.707], [5.513, 8.206, 5.32], [8.041, 4.98, 12.394], [8.765, 9.824, 6.253], [5.03, 0.634, 8.262], [2.208, 0.648, 5.496], [-0.297, 7.875, 14.921], [5.471, 9.163, 12.168], [5.639, 7.138, 8.986], [7.68, 10.193, 11.255], [8.712, 1.484, 9.671], [8.962, 6.721, 6.444], [2.563, 8.874, 13.735], [8.94, 5.704, 7.724], [10.147, 10.12, 5.409], [2.127, 5.44, 16.55], [7.987, 1.631, 8.24], [7.657, 6.452, 5.474], [0.04, 3.918, 8.881], [5.44, 9.821, 7.371], [5.764, 9.775, 5.764], [8.961, 4.293, 8.52], [0.107, 7.0, 13.61], [6.815, 8.834, 11.34], [1.628, 1.153, 9.294], [3.611, 1.467, 5.845], [2.461, 5.691, 5.332], [7.194, 6.283, 12.877], [8.666, 0.412, 7.443], [0.913, 4.738, 10.01], [1.766, 6.825, 7.579], [1.035, 10.119, 9.11], [6.324, 6.992, 7.518], [8.138, 4.303, 9.894], [5.139, 4.944, 11.284], [6.371, 1.542, 8.312], [6.106, 6.777, 5.912], [10.106, 0.641, 11.942], [8.414, 3.063, 7.59], [5.112, 5.533, 5.509], [2.274, 9.64, 10.251], [1.471, 6.856, 5.97], [6.408, 8.27, 9.835], [10.175, 9.516, 9.694], [4.819, 0.511, 5.169], [2.5, 6.385, 15.328], [8.879, 8.308, 6.849], [0.901, 8.44, 15.913], [3.632, 4.993, 7.556], [3.628, 3.132, 5.523], [5.361, 5.779, 9.869], [1.374, 3.513, 10.921], [8.712, 0.967, 11.209], [7.342, 6.436, 14.455], [1.202, 9.896, 5.915], [1.726, 8.403, 5.435], [7.69, 3.781, 11.37], [1.096, 9.805, 7.519], [4.09, 7.516, 8.599], [7.354, 10.024, 5.436], [10.458, 5.738, 10.855], [3.697, 4.341, 11.623], [2.555, 3.215, 11.97], [10.402, 6.494, 5.702], [3.622, 9.307, 23.156], [8.879, 9.302, 23.168], [4.769, 0.554, 23.59], [5.288, 7.652, 17.943], [1.264, 4.136, 19.896], [-0.158, 2.302, 21.772], [6.322, 9.447, 17.974], [5.094, 5.806, 21.771], [4.765, 4.057, 23.586], [3.672, 7.511, 19.255], [3.618, 5.804, 23.156], [7.625, 2.302, 21.585], [2.525, 9.205, 19.476], [0.96, 0.554, 22.054], [3.359, 4.912, 17.44], [-0.086, 7.754, 17.936], [9.006, 2.305, 18.115], [7.521, 5.909, 19.324], [-0.155, 9.304, 21.773], [7.62, 5.806, 21.585], [3.309, 9.932, 14.416], [8.849, 4.919, 17.838], [6.366, 0.492, 19.942], [0.954, 7.553, 22.05], [5.098, 3.869, 18.069], [4.932, 0.538, 18.304], [6.5, 7.682, 19.941], [2.328, 0.559, 23.529], [-0.144, 0.628, 18.382], [10.022, 7.548, 23.584], [2.961, 8.394, 15.768], [4.764, 7.554, 23.587], [8.932, 4.119, 15.409], [8.932, 0.454, 19.81], [7.583, 0.554, 23.547], [2.575, 5.678, 19.49], [3.619, 2.304, 23.158], [6.264, 2.106, 17.988], [2.368, 5.8, 21.567], [3.651, 0.455, 19.765], [0.956, 4.052, 22.051], [2.373, 9.315, 21.568], [3.785, 2.187, 17.846], [5.1, 9.307, 21.777], [7.602, 2.092, 19.497], [6.824, 3.966, 19.817], [2.325, 4.055, 23.524], [8.876, 2.3, 23.168], [-0.16, 5.801, 21.768], [8.988, 7.493, 19.352], [7.579, 7.555, 23.542], [6.21, 4.055, 22.067], [10.022, 4.051, 23.586], [9.328, 9.123, 14.408], [2.372, 2.302, 21.568], [3.656, 9.477, 17.536], [2.326, 7.556, 23.519], [9.508, 6.957, 16.132], [7.803, 9.242, 19.435], [1.15, 0.662, 19.946], [8.874, 5.8, 23.167], [6.3, 4.513, 16.461], [7.578, 4.053, 23.541], [7.628, 9.312, 21.586], [2.429, 2.395, 19.407], [10.026, 0.551, 23.588], [1.406, 6.314, 17.758], [6.214, 0.555, 22.071], [4.722, 7.57, 16.079], [5.099, 2.304, 21.778], [6.209, 7.555, 22.068], [3.814, 3.983, 19.742], [10.276, 7.656, 10.427], [3.027, 1.667, 11.585], [0.99, 2.289, 17.938], [10.132, 1.081, 13.925], [9.988, 3.343, 16.784], [8.177, 2.354, 11.937], [3.512, 8.403, 11.821], [0.971, 5.177, 13.602], [7.787, 5.56, 16.142], [9.083, 9.516, 17.688], [5.622, 5.988, 12.439], [5.716, 10.129, 14.371], [7.657, 7.616, 12.037], [1.041, 9.427, 18.163], [7.23, 6.923, 17.415], [10.036, 1.642, 15.867], [7.818, 9.827, 15.862], [1.036, 4.313, 16.168], [1.2, 7.539, 19.92]]}, "run_times": ["melt and quench of 2 cells with the learned potential PET-MAD, 64 runs (163 atoms): 2,090 to 4,747 s each on 4 vCPUs (AMD EPYC, Intel Xeon).", "r²SCAN relaxation, 121 runs (163 atoms): 178 to 1,068 s each on 16 vCPUs (AMD EPYC, Intel Xeon).", "HSE06 single point, 3 runs (163 atoms): 569 to 988 s each on 16 vCPUs (AMD EPYC, Intel Xeon)."]}